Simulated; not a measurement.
{"material": "P4₂/mnm IrO₂(100) on P4/mmm NbIr(100)", "family": "joints between two conductors", "design": {"substrate": "NbIr", "film": "IrO2", "fit": 1}, "method": "One abrupt interface between two stoichiometric slabs in vacuum, at 0 K, with the film strained to the substrate. Indices are on the axes of each space group's standard setting. Each crystal was relaxed beforehand in r²SCAN+rVV10 in VASP. The learned potential PET-MAD ranked its faces and endings, and with D3 chose the arrangement, and but for magnetic metals and some other magnets set the film's thinning and inner displacements and each slab's far face, which DFT holds as they are. r²SCAN+rVV10 in our DFT code (PAW, 480 eV, dipole correction) relaxed up to 6 Å on each side of the interface, and the same atoms of each slab alone, for up to three pairs of endings. The values are those of the pair with the highest work of separation less the cost of its two cuts, which is the potential's less what the bare slabs gain in DFT.", "check_against_measurements": {"summary": "The works were compared with published values for 30 pairs. The 6 pairs of solid elements, whose values rest on estimated surface energies, were 0.27 J/m² off (root mean square), but the 24 of a metal on a carbide, nitride or boride, mostly measured as liquid drops and then raised by 28% (the median by which the solid metals' calculated surface energies exceed their liquids' measured surface tensions), were 1.3 J/m² too high on average, and their differences hardly beat predicting none (1.15 against 1.26 J/m²). The work functions of 41 faces, nearly all of elements, were 0.31 eV off, and 0.11 eV too low on average. Works between other compounds, and the distance, are unchecked. About a fifth of the library was added after this comparison: most of its magnets, ordered alloys and semimetals, every crystal of over 24 atoms, and those with Pr, Nd or a noble gas.", "properties": {"work of separation": {"bar": "missed, with an error in a change of 1.18 J/m², against a bar of 0.45 and 1.44 for predicting no change", "least_change_taken_as_resolved": "1.45 J/m²"}, "contact potential": {"bar": "missed, with an error in a change of 0.41 eV, against a bar of 0.30 and 0.82 for predicting no change", "least_change_taken_as_resolved": "0.45 eV"}}}, "warnings": ["Nothing tests how far the two crystals would react in time, or whether this interface could be grown. Other faces, endings or oxygen contents can give very different values."], "caution": "Some of these results are doubtful; see the notes after them.", "substrate": {"formula": "NbIr", "space_group": "P4/mmm", "lattice_lengths_A": [2.853, 2.853, 3.857], "face": "(100)", "cells_in_the_ending": 1, "outer_planes_before_relaxing": "Nb, Ir at 1.4 Å, Nb at 2.9 Å", "on_the_relaxed_bare_face": "each element's outermost atom lies at a depth of 0.0 Å for Nb and 1.2 Å for Ir", "bare_work_function_eV": 3.79}, "film": {"formula": "IrO2", "space_group": "P4_2/mnm", "lattice_lengths_A": [4.47, 4.47, 3.159], "face": "(100)", "cells_in_the_ending": 1, "outer_planes_before_relaxing": "O, Ir at 0.9 Å, O at 1.7 Å, O at 2.2 Å", "on_the_relaxed_bare_face": "each element's outermost atom lies at a depth of 0.0 Å for O and 0.9 Å for Ir", "note": "The lattice lengths are the unstrained crystal's, and the bare levels the strained film's.", "bare_work_function_eV": 6.27}, "fit": "3 cells of IrO₂(100) on 4 of NbIr(100), with [01-1] along [010], in 44.0 Å² and 94 atoms; the film is strained by +4.2% and −0.3% in the plane and −2.6% along its normal", "values": {"work_of_separation_J_per_m2": 5.17, "shortest_distance_across_A": 1.93, "contact_potential_eV": 2.48}, "standard_errors": {}, "definitions": {"work_of_separation_J_per_m2": "The energy to part the interface into two relaxed slabs, with the film still strained.", "shortest_distance_across_A": "The shortest distance between an atom of the substrate and one of the film.", "contact_potential_eV": "The film's work function less the substrate's, on the bare faces that join."}, "search": ["the learned potential PET-MAD, with D3's dispersion, relaxed 32 placings of 2 pairs of endings, and has a work of separation of 5.21 J/m² for this one", "NbIr ends, before relaxing and in one cell of its face, in Nb, Ir at 1.4 Å, Nb at 2.9 Å", "IrO₂ ends, before relaxing and in one cell of its face, in O, Ir at 0.9 Å, O at 1.7 Å, O at 2.2 Å", "NbIr's (100) is (110) on the fcc-like axes that are often used for it"], "other_endings": [], "bonding": "shortest distance across 1.93 Å (O–Nb, the film's atom first); contacts within 1.17 times their covalent radii and 0.7 Å of both atoms' shortest: O–Nb 11.4 per nm² at 1.93–2.12 Å, Ir–Nb 6.8 per nm² at 2.54–2.62 Å", "structure": {"cell_A": [[5.706, 0.0, 0.0], [0.0, 7.714, 0.0], [0.0, 0.0, 40.32]], "symbols": "Ir Nb Ir Nb Ir Nb Ir Nb Ir Nb Ir Nb Ir Nb Ir Nb Ir Nb Ir Nb Ir Nb Ir Nb Ir Nb Ir Nb Ir Nb Ir Nb Ir Nb Ir Nb Ir Nb Ir Nb O Ir O O Ir O O Ir O O Ir O O Ir O O Ir O O Ir O O Ir O O Ir O O Ir O O Ir O O Ir O O Ir O O Ir O O Ir O O Ir O O Ir O O Ir O", "substrate_atoms": 40, "positions_from_the_learned_potential_A": [[1.43, 1.93, 6.68], [0.0, 0.01, 7.84], [1.43, 1.93, 9.39], [5.7, 0.0, 10.81], [1.43, 1.93, 12.25], [0.0, 0.0, 13.67], [1.41, 1.95, 15.1], [5.71, 7.67, 16.45], [1.43, 1.89, 17.87], [0.04, 0.28, 19.35], [1.43, 5.79, 6.68], [0.0, 3.86, 7.84], [1.43, 5.79, 9.39], [5.7, 3.86, 10.81], [1.43, 5.79, 12.25], [0.0, 3.86, 13.67], [1.41, 5.76, 15.13], [5.7, 3.86, 16.76], [1.47, 5.88, 18.13], [5.56, 4.94, 20.26], [4.28, 1.93, 6.68], [2.85, 0.01, 7.84], [4.28, 1.93, 9.39], [2.85, 0.0, 10.81], [4.28, 1.93, 12.25], [2.85, 0.0, 13.67], [4.3, 1.95, 15.11], [2.86, 7.68, 16.54], [4.21, 1.88, 17.93], [2.8, 7.69, 19.68], [4.28, 5.79, 6.68], [2.85, 3.86, 7.84], [4.28, 5.79, 9.39], [2.85, 3.86, 10.81], [4.28, 5.79, 12.25], [2.85, 3.86, 13.67], [4.29, 5.76, 15.11], [2.85, 3.91, 16.46], [4.33, 5.77, 18.04], [2.89, 3.74, 19.24], [4.59, 3.53, 33.64], [0.29, 4.49, 32.65], [0.08, 2.67, 31.83], [4.77, 5.26, 31.39], [3.15, 4.45, 30.49], [1.5, 3.66, 29.63], [4.34, 3.66, 29.15], [0.3, 4.45, 28.3], [0.07, 2.65, 27.49], [4.83, 5.21, 26.94], [3.15, 4.44, 26.12], [1.46, 3.68, 25.34], [4.31, 3.7, 24.72], [0.33, 4.41, 23.95], [0.11, 2.63, 23.12], [4.98, 5.07, 22.36], [3.2, 4.43, 21.64], [1.46, 3.7, 20.75], [0.79, 6.1, 33.64], [2.19, 7.06, 32.65], [1.98, 5.24, 31.83], [0.97, 0.12, 31.39], [5.05, 7.02, 30.49], [3.4, 6.23, 29.63], [0.54, 6.23, 29.15], [2.2, 7.02, 28.3], [1.97, 5.22, 27.49], [1.02, 0.07, 26.94], [5.05, 7.02, 26.12], [3.36, 6.25, 25.32], [0.5, 6.25, 24.74], [2.2, 7.01, 23.94], [2.0, 5.18, 23.18], [1.12, 0.01, 22.47], [5.12, 7.01, 21.72], [3.24, 6.42, 21.09], [2.69, 0.95, 33.64], [4.09, 1.92, 32.65], [3.88, 0.1, 31.83], [2.87, 2.69, 31.39], [1.25, 1.88, 30.49], [5.3, 1.09, 29.63], [2.44, 1.09, 29.15], [4.1, 1.88, 28.3], [3.87, 0.08, 27.49], [2.92, 2.64, 26.94], [1.24, 1.87, 26.12], [5.25, 1.13, 25.31], [2.4, 1.13, 24.72], [4.11, 1.89, 23.9], [3.91, 0.05, 23.22], [3.06, 2.56, 22.35], [1.41, 1.73, 21.49], [5.2, 1.18, 21.0]], "relaxed_positions_A": [[1.43, 1.93, 6.68], [0.0, 0.01, 7.84], [1.43, 1.93, 9.39], [5.7, 0.0, 10.81], [1.43, 1.93, 12.25], [0.0, 0.0, 13.67], [1.41, 1.95, 15.07], [5.7, 7.68, 16.39], [1.41, 1.9, 17.84], [-0.0, 0.26, 19.3], [1.43, 5.79, 6.68], [0.0, 3.86, 7.84], [1.43, 5.79, 9.39], [5.7, 3.86, 10.81], [1.43, 5.79, 12.25], [0.0, 3.86, 13.67], [1.41, 5.77, 15.1], [5.69, 3.88, 16.76], [1.48, 5.88, 18.06], [5.59, 4.97, 20.23], [4.28, 1.93, 6.68], [2.85, 0.01, 7.84], [4.28, 1.93, 9.39], [2.85, 0.0, 10.81], [4.28, 1.93, 12.25], [2.85, 0.0, 13.67], [4.28, 1.95, 15.08], [2.86, 7.71, 16.53], [4.19, 1.88, 17.89], [2.8, 7.69, 19.7], [4.28, 5.79, 6.68], [2.85, 3.86, 7.84], [4.28, 5.79, 9.39], [2.85, 3.86, 10.81], [4.28, 5.79, 12.25], [2.85, 3.86, 13.67], [4.29, 5.77, 15.07], [2.84, 3.9, 16.4], [4.32, 5.8, 17.99], [2.89, 3.81, 19.17], [4.6, 3.54, 33.58], [0.29, 4.51, 32.59], [0.08, 2.69, 31.77], [4.78, 5.28, 31.33], [3.15, 4.47, 30.43], [1.5, 3.68, 29.57], [4.35, 3.68, 29.09], [0.3, 4.47, 28.24], [0.08, 2.67, 27.43], [4.83, 5.23, 26.88], [3.16, 4.46, 26.06], [1.48, 3.7, 25.29], [4.32, 3.72, 24.68], [0.34, 4.43, 23.91], [0.11, 2.65, 23.1], [5.03, 5.08, 22.27], [3.23, 4.43, 21.61], [1.47, 3.72, 20.71], [0.8, 6.12, 33.58], [2.19, 7.08, 32.59], [1.98, 5.26, 31.77], [0.97, 0.14, 31.33], [5.06, 7.04, 30.43], [3.4, 6.25, 29.57], [0.54, 6.25, 29.09], [2.2, 7.04, 28.24], [1.98, 5.24, 27.43], [1.03, 0.09, 26.88], [5.06, 7.04, 26.06], [3.38, 6.27, 25.27], [0.53, 6.27, 24.69], [2.22, 7.03, 23.9], [2.02, 5.19, 23.14], [1.15, 0.02, 22.43], [5.13, 7.03, 21.68], [3.24, 6.41, 21.07], [2.7, 0.97, 33.58], [4.1, 1.94, 32.59], [3.89, 0.12, 31.77], [2.88, 2.71, 31.33], [1.25, 1.9, 30.43], [5.31, 1.11, 29.57], [2.44, 1.11, 29.09], [4.1, 1.9, 28.24], [3.88, 0.09, 27.43], [2.93, 2.66, 26.88], [1.26, 1.89, 26.07], [5.27, 1.14, 25.27], [2.43, 1.14, 24.68], [4.12, 1.91, 23.87], [3.93, 0.07, 23.18], [3.08, 2.56, 22.31], [1.47, 1.72, 21.42], [5.27, 1.21, 20.97]], "largest_force_eV_per_A": 0.046}, "notes_on_the_results": {"warnings": ["The joined cell has rearranged, moving an atom of Nb in NbIr by 1.4 Å, and another search could end elsewhere."]}, "run_times": ["structure search with the learned potential PET-MAD and D3 (94 atoms): 216 s on 16 vCPUs (AMD EPYC).", "r²SCAN+rVV10 relaxation of a slab in our DFT code, 3 runs (40 to 94 atoms): 42 to 131 s each on 16 vCPUs (AMD EPYC).", "r²SCAN+rVV10 single point of a slab in our DFT code, 3 runs (40 to 94 atoms): 38 to 204 s each on 16 vCPUs (AMD EPYC, Intel Xeon)."]}